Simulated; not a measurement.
{"material": "amorphous Ta₀.₈Nd₀.₂O₂.₃ on GaN", "family": "amorphous insulators on GaN and silicon carbide", "design": {"channel": "GaN", "host": "Ta", "guest": "Nd", "share": 0.2, "nitrogen": 0}, "what": "one cell of amorphous Ta₀.₈Nd₀.₂O₂.₃", "formula": "Nd6Ta24O69", "method": "Quenched from the melt with the learned potential PET-MAD, which also gave the vibrations, and relaxed with its cell in r²SCAN (our DFT code). The gap with vibrations is from one snapshot, so its difference from the gap at rest is noisy. A gap is at Γ. It passes over one filled level for every 20 anions, and up to as many empty ones that are spread over fewer than ten atoms. The optical permittivity is from r²SCAN in VASP.", "check_against_measurements": {"summary": "Barriers for holes were compared with 18 photoemission values from three groups, mostly of simple oxides on GaN. A change of insulator within one group's values was 0.63 eV off, against 1.03 eV for predicting no change, but among the metal oxides alone it was hardly better than predicting no change. Barriers for electrons failed the same check (1.6 eV off, no better than no change), and oxynitrides, the interface's own dipole and the other properties are unchecked.", "properties": {"barrier for holes": {"bar": "missed, with an error in a change of 0.63 eV, where 0.5 was allowed and predicting no change gives 1.03", "least_change_taken_as_resolved": "0.65 eV"}}, "failed": {"barrier for electrons": "an error in a change of 1.63 eV, against a bar of 0.50 and 1.60 for predicting no change"}}, "known_limit": "Against 12 measured cases on GaN and SiC, ten of this method's conduction edges were within about 0.8 eV, as often high as low. MgO's was about 3 eV too low, and that of an oxide of Al and Ti 1.5 eV too high. So a change in the barrier for electrons between insulators was no better than predicting none. Where our DFT code holds a lanthanide's 4f shell in the core, it uses pslibrary's PAW files with an added f projector. That projector was set by agreement with VASP, so a repeat in VASP isn't wholly independent.", "caveats": ["The learned potential treated Nd as La. DFT has Nd with its 4f shell in the core, so the edges leave out any 4f levels.", "By our own rule, a cell is partly crystallised if its cations' strongest Bragg peak is over half a perfect crystal's. Glassy ones have 0.15 to 0.4 of it, and some lie between.", "The hybrid's gaps of these glasses can miss those of real films by about 2 eV either way. Silica's is 9.9 eV against a measured 8.9 (Afanas'ev and Stesmans, 2000), and MgO's barriers on GaN are 2.3 eV for holes and 0.1 for electrons, against a measured 1.2 and 2.8 (Supardan and colleagues, 2019)."], "quench_ps": 13.8, "partly_crystallised": false, "density_g_cm3": 6.758, "optical_permittivity_zz": 3.872, "gap_ev": {"r2scan": 4.018, "hse06": 5.077, "dielectric_dependent_pbe0": 5.921, "dielectric_dependent_pbe0_with_vibrations": 5.779}, "cations": {"Nd": {"anions_around": 6.333, "median_bond_angstrom": 2.384}, "Ta": {"anions_around": 5.583, "median_bond_angstrom": 1.968}}, "largest_force_left_ev_angstrom": 0.07, "structure_from_learned_potential": {"lattice_angstrom": [[11.549, 0.0, 0.0], [0.0, 11.549, 0.0], [0.0, 0.0, 11.549]], "sites_fractional": [["O", 0.0793, 0.3882, 0.9884], ["Ta", 0.2652, 0.1082, 0.2239], ["O", 0.27, 0.1436, 0.6156], ["O", 0.8601, 0.2131, 0.5885], ["Ta", 0.328, 0.8101, 0.1013], ["O", 0.8985, 0.8188, 0.8118], ["O", 0.3381, 0.3445, 0.7166], ["Ta", 0.1869, 0.2817, 0.5567], ["O", 0.0866, 0.9537, 0.5584], ["O", 0.903, 0.3698, 0.8055], ["Ta", 0.5248, 0.4446, 0.1204], ["O", 0.9224, 0.4647, 0.1263], ["O", 0.1452, 0.9092, 0.8034], ["O", 0.1786, 0.5768, 0.7883], ["O", 0.7743, 0.5862, 0.2735], ["Ta", 0.9308, 0.2197, 0.7438], ["Ta", 0.6208, 0.2551, 0.7652], ["Ta", 0.7175, 0.4359, 0.3574], ["O", 0.3308, 0.9433, 0.1883], ["Ta", 0.4563, 0.8838, 0.6883], ["O", 0.4799, 0.7793, 0.0456], ["O", 0.6875, 0.4095, 0.1932], ["O", 0.6529, 0.1001, 0.1318], ["Nd", 0.7749, 0.5645, 0.7626], ["O", 0.0172, 0.6724, 0.328], ["O", 0.4619, 0.4847, 0.9471], ["O", 0.3209, 0.3429, 0.4564], ["O", 0.9609, 0.1921, 0.9112], ["O", 0.265, 0.1904, 0.8778], ["O", 0.669, 0.2759, 0.4154], ["O", 0.5244, 0.2193, 0.6433], ["O", 0.7187, 0.0187, 0.4881], ["Nd", 0.2534, 0.4189, 0.9188], ["O", 0.2336, 0.8645, 0.9852], ["O", 0.4433, 0.5661, 0.717], ["O", 0.7557, 0.1758, 0.7846], ["O", 0.598, 0.689, 0.8745], ["O", 0.3505, 0.4419, 0.1317], ["O", 0.5065, 0.2008, 0.8713], ["O", 0.1294, 0.0874, 0.1493], ["Ta", 0.7207, 0.8391, 0.5465], ["Ta", 0.598, 0.8496, 0.9414], ["Nd", 0.8487, 0.0465, 0.1535], ["O", 0.2552, 0.7, 0.194], ["O", 0.5968, 0.8918, 0.7845], ["O", 0.8893, 0.8887, 0.2721], ["Ta", 0.187, 0.7478, 0.8518], ["O", 0.49, 0.4211, 0.29], ["Ta", 0.7825, 0.5477, 0.0971], ["Ta", 0.3196, 0.4198, 0.3005], ["O", 0.0798, 0.2498, 0.6892], ["O", 0.5587, 0.3045, 0.0503], ["O", 0.8679, 0.4006, 0.3904], ["O", 0.7431, 0.8692, 0.0023], ["O", 0.5173, 0.9904, 0.9743], ["O", 0.8735, 0.8857, 0.5928], ["O", 0.9078, 0.2411, 0.1139], ["Ta", 0.9982, 0.8988, 0.6958], ["Nd", 0.4807, 0.4345, 0.5675], ["O", 0.6115, 0.5805, 0.092], ["O", 0.0592, 0.7189, 0.9467], ["O", 0.9397, 0.5656, 0.6466], ["Nd", 0.0098, 0.3274, 0.2717], ["O", 0.7721, 0.4255, 0.9757], ["O", 0.4142, 0.0253, 0.742], ["O", 0.1999, 0.8237, 0.371], ["O", 0.2432, 0.2696, 0.2523], ["Ta", 0.36, 0.186, 0.748], ["O", 0.1586, 0.4876, 0.288], ["O", 0.7158, 0.7196, 0.6485], ["O", 0.8195, 0.6364, 0.9469], ["O", 0.3012, 0.6526, 0.9486], ["O", 0.8673, 0.7091, 0.1289], ["O", 0.9646, 0.9294, 0.0251], ["Ta", 0.9065, 0.7864, 0.9706], ["O", 0.1506, 0.4381, 0.5898], ["Ta", 0.8726, 0.7332, 0.2946], ["O", 0.0919, 0.7471, 0.7007], ["Ta", 0.9223, 0.3453, 0.9871], ["O", 0.9739, 0.0468, 0.755], ["O", 0.8774, 0.1487, 0.3328], ["O", 0.6421, 0.5076, 0.4795], ["O", 0.334, 0.5702, 0.3783], ["O", 0.7545, 0.7612, 0.4119], ["Ta", 0.0952, 0.5822, 0.6412], ["Ta", 0.4496, 0.6237, 0.8625], ["Ta", 0.2211, 0.9376, 0.4764], ["Ta", 0.5305, 0.1407, 0.0434], ["O", 0.5554, 0.8694, 0.5593], ["Nd", 0.1117, 0.054, 0.9372], ["O", 0.2652, 0.0648, 0.383], ["O", 0.3942, 0.1494, 0.1266], ["O", 0.6378, 0.4093, 0.7321], ["O", 0.1574, 0.6497, 0.506], ["O", 0.3289, 0.8773, 0.5755], ["Ta", 0.1868, 0.6481, 0.3438], ["O", 0.3748, 0.7773, 0.7886], ["Ta", 0.7794, 0.1624, 0.4571], ["O", 0.0923, 0.2416, 0.4422]]}, "structure_after_r2scan": {"lattice_angstrom": [[11.55, 0.139, 0.286], [0.139, 11.516, 0.156], [0.286, 0.156, 11.672]], "sites_fractional": [["O", 0.0815, 0.3747, 0.9716], ["Ta", 0.2797, 0.1055, 0.2283], ["O", 0.2938, 0.204, 0.6248], ["O", 0.8374, 0.233, 0.587], ["Ta", 0.3183, 0.811, 0.0909], ["O", 0.9037, 0.8224, 0.8151], ["O", 0.3625, 0.3521, 0.8008], ["Ta", 0.1789, 0.3029, 0.5618], ["O", 0.1069, 0.9731, 0.5727], ["O", 0.9116, 0.375, 0.7994], ["Ta", 0.5295, 0.4378, 0.1002], ["O", 0.9199, 0.445, 0.123], ["O", 0.1179, 0.9223, 0.8127], ["O", 0.1831, 0.5961, 0.7992], ["O", 0.758, 0.5643, 0.2685], ["Ta", 0.9121, 0.226, 0.733], ["Ta", 0.6053, 0.2964, 0.8158], ["Ta", 0.6864, 0.4047, 0.3406], ["O", 0.3346, 0.9372, 0.183], ["Ta", 0.4593, 0.8923, 0.6773], ["O", 0.4685, 0.7629, 0.0224], ["O", 0.6836, 0.3893, 0.1705], ["O", 0.68, 0.1138, 0.0993], ["Nd", 0.7849, 0.5642, 0.7749], ["O", 0.0018, 0.6613, 0.3251], ["O", 0.4659, 0.5034, 0.9454], ["O", 0.3218, 0.3701, 0.4576], ["O", 0.9525, 0.183, 0.8939], ["O", 0.2601, 0.1479, 0.8803], ["O", 0.6567, 0.2389, 0.388], ["O", 0.5289, 0.2569, 0.6819], ["O", 0.7484, 0.0158, 0.4979], ["Nd", 0.2547, 0.4554, 0.9389], ["O", 0.2306, 0.881, 0.9809], ["O", 0.4352, 0.5892, 0.72], ["O", 0.7408, 0.2165, 0.8046], ["O", 0.6056, 0.691, 0.8657], ["O", 0.3558, 0.4375, 0.1225], ["O", 0.5033, 0.1564, 0.8747], ["O", 0.1492, 0.0899, 0.1513], ["Ta", 0.7423, 0.8319, 0.5485], ["Ta", 0.5981, 0.8463, 0.9384], ["Nd", 0.8478, 0.0408, 0.1686], ["O", 0.2231, 0.7138, 0.1815], ["O", 0.5811, 0.9082, 0.7925], ["O", 0.8489, 0.8681, 0.2739], ["Ta", 0.1877, 0.765, 0.8485], ["O", 0.4945, 0.4086, 0.27], ["Ta", 0.7851, 0.5376, 0.0932], ["Ta", 0.3224, 0.42, 0.2982], ["O", 0.0642, 0.2392, 0.6691], ["O", 0.5652, 0.3079, 0.996], ["O", 0.838, 0.3634, 0.3745], ["O", 0.7414, 0.8596, 0.9967], ["O", 0.5182, 0.9736, 0.0128], ["O", 0.9041, 0.8562, 0.5761], ["O", 0.9368, 0.217, 0.1033], ["Ta", 0.9939, 0.9094, 0.6941], ["Nd", 0.4662, 0.4342, 0.6016], ["O", 0.6132, 0.5751, 0.0862], ["O", 0.0616, 0.7262, 0.9512], ["O", 0.9549, 0.5757, 0.6612], ["Nd", 0.0077, 0.3167, 0.2661], ["O", 0.7808, 0.4226, 0.9677], ["O", 0.4184, 0.0409, 0.6942], ["O", 0.1823, 0.8126, 0.38], ["O", 0.2526, 0.2656, 0.2595], ["Ta", 0.3679, 0.1902, 0.769], ["O", 0.1565, 0.4811, 0.2789], ["O", 0.7307, 0.729, 0.6665], ["O", 0.8292, 0.6328, 0.9476], ["O", 0.295, 0.6655, 0.9548], ["O", 0.8622, 0.6944, 0.129], ["O", 0.9556, 0.9264, 0.0385], ["Ta", 0.9051, 0.7859, 0.9741], ["O", 0.182, 0.4429, 0.6399], ["Ta", 0.8527, 0.7104, 0.2955], ["O", 0.1177, 0.7624, 0.689], ["Ta", 0.9292, 0.3318, 0.9779], ["O", 0.9258, 0.0508, 0.7244], ["O", 0.8977, 0.1375, 0.334], ["O", 0.6092, 0.4694, 0.4665], ["O", 0.3313, 0.5811, 0.3389], ["O", 0.7512, 0.7255, 0.4321], ["Ta", 0.1077, 0.5962, 0.65], ["Ta", 0.4499, 0.6436, 0.8636], ["Ta", 0.2261, 0.9226, 0.4765], ["Ta", 0.54, 0.1317, 0.038], ["O", 0.5765, 0.8732, 0.5634], ["Nd", 0.0993, 0.0589, 0.9593], ["O", 0.2712, 0.0533, 0.3853], ["O", 0.4231, 0.1542, 0.1498], ["O", 0.6304, 0.443, 0.7509], ["O", 0.1538, 0.6214, 0.4948], ["O", 0.3436, 0.861, 0.5624], ["Ta", 0.1736, 0.6423, 0.3309], ["O", 0.3655, 0.7972, 0.7906], ["Ta", 0.7874, 0.1649, 0.4531], ["O", 0.0918, 0.2847, 0.4392]]}, "run_times": ["r²SCAN and HSE06 on the channel's crystal in our DFT code (4 atoms): 11 s on 16 vCPUs (Intel Xeon).", "melt, quench and vibrations of the glass with PET-MAD, 6 runs (99 atoms): 1,035 to 1,217 s each on 4 vCPUs (Intel Xeon).", "r²SCAN relaxation of the glass in our DFT code, 6 runs (99 atoms): 221 to 870 s each on 16 vCPUs (AMD EPYC, Intel Xeon).", "levels of the glass in our DFT code, once with HSE06 and twice with dielectric-dependent PBE0, 6 runs (99 atoms): 238 to 509 s each on 16 vCPUs (AMD EPYC, Intel Xeon).", "melt and quench of the insulator on the channel with PET-MAD, 10 runs (276 atoms): 773 to 1,729 s each on 16 vCPUs (AMD EPYC, Intel Xeon).", "r²SCAN relaxation of the stack in our DFT code, 10 runs (366 atoms): 447 to 1,585 s each on 16 vCPUs (AMD EPYC, Intel Xeon)."]}